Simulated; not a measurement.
{"series": "W adatoms on faces of Fe", "what_changes": "the face", "about": "These values are gathered from the members' own records, and the series may have further members that aren't given here. A pair of members is compared in the methods that have both. The methods disagree on it if two put it in opposite orders, each by more than any stated margin, and it's otherwise too close to tell if one is within that margin. Signs are counted likewise. A percentage is null where the mean size is within the margin. Agreement between methods doesn't show that they're right.", "quantities": [{"quantity": "barrier for hopping, in the easiest direction, in eV", "methods_and_checks": ["Plane-wave PAW in the DFT code. Sites and paths were searched on a learned potential that was corrected to each member's first method, and were converged in every semilocal one, while any hybrid's values are single points. A barrier for hopping is the highest saddle on the lowest route that was found from the adatom's lowest site to a copy of it, less that site's energy. On flat faces, mostly of metals, r²SCAN+rVV10's barriers have a median error of 26% against 87 measurements, which misses our mark of 20%."], "members": [{"member": "Fe(100)", "RPBE": 0.408, "r²SCAN+rVV10": 0.484}, {"member": "Fe(110)", "note": "Its own record lists a doubt.", "RPBE": 0.298, "r²SCAN+rVV10": 0.318}], "agreement": {"margin": 0.02, "r²SCAN+rVV10 against RPBE": {"on_each_member's_sign": {"agree": 2, "disagree": 0}, "on_each_pair's_order": {"agree": 1, "disagree": 0}, "mean_difference": 0.048, "mean_absolute_difference_as_percent_of_the_mean_size": 13.6, "mean_absolute_difference_in_changes_between_members_as_percent_of_their_mean_size": 50.9}}}, {"quantity": "adsorption energy, in eV", "methods_and_checks": ["Plane-wave PAW in the DFT code. Sites and paths were searched on a learned potential that was corrected to each member's first method, and were converged in every semilocal one, while any hybrid's values are single points. An adsorption energy is from the clean slab and the free atom, and is negative where the atom binds. Against 26 measured adsorption energies of metal atoms, nearly all on metals, r²SCAN+rVV10's median error is 26% (0.53 eV; always guessing the measured median gives 15%), and it binds too strongly in 21. That misses our mark of 10%."], "members": [{"member": "Fe(100)", "RPBE": -5.475, "r²SCAN+rVV10": -5.259}, {"member": "Fe(110)", "note": "Its own record lists a doubt.", "RPBE": -6.007, "r²SCAN+rVV10": -6.112}], "agreement": {"margin": 0.02, "r²SCAN+rVV10 against RPBE": {"on_each_member's_sign": {"agree": 2, "disagree": 0}, "on_each_pair's_order": {"agree": 1, "disagree": 0}, "mean_difference": 0.0555, "mean_absolute_difference_as_percent_of_the_mean_size": 2.8, "mean_absolute_difference_in_changes_between_members_as_percent_of_their_mean_size": 60.3}}}]}